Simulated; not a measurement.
{"property": "capture of carriers at a defect's level", "host": "quartz-type GeO₂", "formula": "GeO2", "space_group": "P3_121", "defect": "a vacancy of Ge", "symbol": "v_Ge", "level": "(0/-1)", "method": "Every value is calculated by DFT, and not measured, in our plane-wave PAW DFT code. Each is under its method's name: the screened hybrid HSE06; DD-r²SCAN, which is r²SCAN with a share of 1/ε∞ = 0.339 of unscreened exact exchange; the middle-range hybrid HISS; or plain r²SCAN, whose gap is too narrow. The cell has 126 sites, on r²SCAN's lattice, with one mean-value k-point and smooth cutoffs centred on 510 eV (HSE06 and HISS) and 540 eV (DD-r²SCAN and r²SCAN). Each charge's start came from a search of many sites, shapes and spins in r²SCAN and HSE06, on an earlier build. HSE06 relaxed those starts. To find two states that a downhill path joins, one charge's structure is then given the other charge and relaxed. Each method relaxed both states at those spins, and followed each along the line through the minima, with closed shells kept unpolarised. Lower electronic states were searched for at both minima's structures, and not at the other points. The points take a looser SCF tolerance than the default, which moved a test's energy by under 0.2 meV. Where the carrier leaves its orbital on the defect, the difference of the two curves is extended as a straight line. Levels have Kumagai and Oba's correction (Phys. Rev. B 89, 195205), and count from that method's own band edges. The ions beyond the cell are added, as a second vibration that a point charge displaces, to the relaxation energies, Huang–Rhys factors, light, barriers and cross-sections. Cross-sections follow Alkauskas, Yan and Van de Walle (Phys. Rev. B 90, 075202), on each method's anharmonic curves. All take HSE06's electron–phonon coupling with the bands within 26 meV of the edge, uncorrected for the cell's charge, and a point charge's Sommerfeld factor at HSE06's harmonic mean mass. That analysis is by our own code. There is no spin–orbit coupling, dispersion term, vibrational entropy or narrowing of the gap by vibrations.", "lab_check": {"result": "This kind missed most of the marks that were set before it was compared with measurements. Only its levels passed. The figures are HSE06's, mostly for Si, Ge and GaN, and no gate oxide or silicon nitride was checked.", "levels": "Passed in HSE06 and DD-r²SCAN, and missed in the other two. 55 of 57 were found, and missed by 0.13 eV on average (10% of the gap), and by up to 0.67. DD-r²SCAN's missed by 0.13, HISS's by 0.18 and r²SCAN's by 0.28. Differences within a host missed by 0.14 eV, which is 90% of their mean size, though those over 0.2 eV had the right sign in 93% of pairs. The only three in oxides (Ga₂O₃ and ZnO) were all about 0.4 eV too shallow (34 to 71% of their depth). HSE06's gaps of GaN and AlN are 8% too narrow, and the other hybrids' 5 to 16% too wide. Oxides' gaps may be further off.", "relaxation_energies": "Missed. 20 were too large by 0.17 eV on average (53% of the measured mean), as an offset and not a factor, and the other hybrids' were larger still. In GaN about 0.07 eV of that comes from how the measured ones are defined. Changes within a host were good to 28%, and those over 0.1 eV had the right sign in 96% of pairs. Ten phonon energies were 37% too low, largely as they leave out the ions beyond the cell.", "light": "Missed. All 16 energies were too low, by 0.45 eV on average (17%; DD-r²SCAN's missed by 12% and HISS's by 11%) and by up to 1.3 in ZnO, though changes over 0.2 eV within a host all had the right sign. Ten widths in GaN were within 11% on average, but their order was unreliable.", "cross_sections": "Missed badly. 30 of 44 got a value. The 16 that release under three times their relaxation energy were off by a median factor of 10, and by up to 10⁵. The other 14 were off by a median factor of about 6,000, and by up to 10¹⁰ or more, nearly all too low, as were all 7 at attractive centres.", "barriers": "Missed. The cross-sections' own had a value for only 11, which missed by 0.02 eV on average, or as much as their size. Of the 16 classical barriers on the curves, 8 were under 0.1 eV, and the rest were 0.12 to 2.3 eV. So a high barrier or a small cross-section here doesn't show that the real capture is slow."}, "known_error": "A random sample, of 69 levels of 25 defects, was repeated in HSE06 in a cell about twice as large, at one k-point. In gaps over 2 eV the levels moved by 0.3% of the gap on average, the relaxation energies by 1.5% of their mean and the barriers by 5% of theirs. In narrower gaps those were 1.3%, 7% and 27%, the last mostly in a few cases. Cross-sections typically moved under twofold, but at worst by over 10⁵ (in Ge). By the later, fuller set of those repeats, about one in nine distances between the minima, and one in seven Huang–Rhys factors, moved by 10% or more. Searching 26 crossings in all coordinates changed their barriers by about 20% of their mean, and lowered 5 by over 0.1 eV. In a small cell, VASP's HSE06 repeated 172 sums of the two relaxation energies to 0.3% of their mean in the wider gaps, and to 0.5% in the narrower. In one more it ended in another electronic state, and was 55% higher. A barrier that rests on an extended curve is rough. Searching 61 defects again, with three times the random moves, found a lower state at 7 of their 183 stable charges (4%).", "definitions": "Q is the mass-weighted distance along the straight line from the higher charge's minimum (x = 0) to the lower's (x = 1). A charge's relaxation energy is its energy at the other's structure above its own minimum. Its phonon energy is from the cell's curvature along Q about that minimum, and its Huang–Rhys factor counts the phonons in its relaxation. A barrier on the curves is the least classical energy at which the two states meet, with the carrier at its band's edge. Tunnelling or a crossing off the line can make a real activation energy far lower, and a repulsive centre's field adds to it. Marcus's is (released − λ)²/4λ, for the mean relaxation energy λ, where the two are within twofold. A capture is inverted if it releases more than the final charge's relaxation energy. Light's energies are vertical ones, between the level and that band's edge. They're given where they lie in the gap and both charges keep the carrier on the defect, and don't show that it glows. A width is at half height, for a Gaussian. It takes one vibration along the line for all those in the cell, and so is narrower than they would give wherever soft and stiff ones both take part. A cross-section is for direct capture by many phonons alone, into one final structure, and is the coefficient over √(3kT/m), with the density-of-states mass. It leaves out capture through excited or hydrogen-like states, other vibrations, Auger capture and light, so a real one can be far larger. The carrier is taken to be in its band, though many oxides trap holes by themselves. A host's atom between the sites, with an empty site beside it, has sometimes just swung aside by about 1 Å, with its bonds whole. A small v is a vacancy.", "notes_with_values_in_HSE06_unless_they_name_another_method": ["Some of these results are doubtful; see the notes after them."], "band_gap_eV": {"HSE06": 5.58, "DD-r²SCAN": 7.82, "HISS": 6.91, "r²SCAN": 4.22}, "level_above_valence_band_eV": {"HSE06": 3.51, "DD-r²SCAN": 4.29, "HISS": 3.94, "r²SCAN": 2.57}, "distance_between_the_minima_u½Å": {"HSE06": 18.38, "DD-r²SCAN": 19.56, "HISS": 19.3, "r²SCAN": 18.15}, "longest_move_of_an_atom_Å": {"HSE06": 1.7, "DD-r²SCAN": 1.75, "HISS": 1.74, "r²SCAN": 1.7}, "part_of_each_relaxation_energy_from_ions_beyond_the_cell_eV": 0.29, "states": [{"charge": 0, "net_spin_μB": 0, "structure_in_HSE06": "One O lies between the sites, with 2 Ge at 1.73 to 1.90 Å. One Ge lies between the sites, with 4 O at 1.70 to 1.93 Å. One O lies 0.50 Å from a 4-fold site of Ge, with 2 O at 1.41 to 1.42 Å. A 2-fold site of O is empty, 1.15 Å from the O, 5.70 Å from the Ge and 2.10 Å from the O. A 2-fold site of O is empty, 3.80 Å from the O, 3.06 Å from the Ge and 2.05 Å from the O. A 4-fold site of Ge is empty, 5.28 Å from the O, 1.33 Å from the Ge and 3.31 Å from the O.", "relaxation_energy_eV": {"HSE06": 3.85, "DD-r²SCAN": 4.62, "HISS": 4.56, "r²SCAN": 2.74}, "phonon_energy_meV": {"HSE06": 38, "DD-r²SCAN": 40, "HISS": 41, "r²SCAN": 33}, "Huang_Rhys_factor": {"HSE06": 97.0, "DD-r²SCAN": 110.0, "HISS": 110.0, "r²SCAN": 79.0}}, {"charge": -1, "net_spin_μB": 1, "structure_in_HSE06": "One O lies between the sites, with 2 Ge at 1.73 to 1.91 Å. One O lies between the sites, with 1 O at 1.44 Å and 1 Ge at 1.81 Å. A 2-fold site of O is empty, 1.20 Å from the O and 2.45 Å from the O. A 4-fold site of Ge is empty, 2.86 Å from the O and 1.18 Å from the O. A 2-fold site of O is empty, 3.83 Å from the O and 1.43 Å from the O. Those two atoms are 3.36 Å apart.", "relaxation_is_a_rough_one_from_an_extended_curve_in": "HSE06, DD-r²SCAN, HISS and r²SCAN", "relaxation_energy_eV": {"HSE06": 4.17, "DD-r²SCAN": 5.36, "HISS": 5.43, "r²SCAN": 3.44}, "phonon_energy_meV": {"HSE06": 53, "DD-r²SCAN": 53, "HISS": 53, "r²SCAN": 53}, "Huang_Rhys_factor": {"HSE06": 76.0, "DD-r²SCAN": 98.0, "HISS": 100.0, "r²SCAN": 63.0}}], "electron_capture": {"reaction": "v_Ge(0) + e⁻ → v_Ge(-1)", "centre": "neutral", "energy_released_eV": {"HSE06": 2.07, "DD-r²SCAN": 3.54, "HISS": 2.97, "r²SCAN": 1.65}, "barrier_rests_on_an_extended_curve_in": "HSE06, DD-r²SCAN, HISS and r²SCAN", "barrier_on_the_curves_eV": {"DD-r²SCAN": "0.4 to 0.7, by where the extension begins"}, "Marcus's_barrier_eV": {"HSE06": 0.23, "DD-r²SCAN": 0.11, "HISS": 0.2, "r²SCAN": 0.17}, "no_cross_section": "No usable electron–phonon coupling was obtained."}, "hole_capture": {"reaction": "v_Ge(-1) + h⁺ → v_Ge(0)", "centre": "attractive", "energy_released_eV": {"HSE06": 3.51, "DD-r²SCAN": 4.29, "HISS": 3.94, "r²SCAN": 2.57}, "barrier_rests_on_an_extended_curve_in": "DD-r²SCAN and HISS", "barrier_on_the_curves_eV": {"HSE06": 0.08, "DD-r²SCAN": "0.1 to 0.3, by where the extension begins", "HISS": "0.0 to 0.5, by where the extension begins", "r²SCAN": 0.02}, "Marcus's_barrier_eV": {"HSE06": 0.02, "DD-r²SCAN": 0.02, "HISS": 0.06, "r²SCAN": 0.02}, "no_cross_section": "No usable electron–phonon coupling was obtained."}, "agreement_between_methods": {"the_level_lies": {"in the gap's upper half": "HSE06, DD-r²SCAN, HISS and r²SCAN"}, "the_lower_barrier_on_the_curves_is": {"the hole's": "HSE06 and r²SCAN"}, "the_electron's_capture_is": {"not inverted": "HSE06, DD-r²SCAN, HISS and r²SCAN"}, "the_hole's_capture_is": {"not inverted": "HSE06, DD-r²SCAN, HISS and r²SCAN"}, "range_of_λ_among_the_hybrids_as_percent_of_its_mean": 21}, "atoms_in_HSE06": {"orbital_that_takes_the_carrier": "By Löwdin's projections at x = 0.5 and one k-point, which can make like atoms differ, it has 41% on O1 (mostly p), 38% on O4 (mostly p) and 14% on O3 (mostly p), and 1% on the half of the atoms that is furthest from the defect.", "bonds_and_near_distances_that_change_most_Å_from_0_to_-1": ["Ge1–O1 4.575 → 1.809", "Ge1–O8 1.928 → 3.772", "O4–O1 1.415 → 2.888", "O8–Ge5 1.899 → 1.745", "O8–Ge4 1.882 → 1.741", "O1–O3 1.409 → 1.442"], "columns": "atom | place at x = 0, in Å from the defect's middle | move to x = 1, in Å | moments at x = 0 and 1, in μB | Bader charges likewise", "nearest_atoms": ["O1 | -0.21 -1.39 -0.75 | 0.09 0.75 1.16 | 0.00 0.01 | 0.00 -0.60", "O2 | 2.86 -0.91 -1.08 | 0.02 0.06 0.01 | 0.00 0.00 | -1.26 -1.26", "O3 | -0.46 -2.16 0.40 | -0.04 0.17 0.33 | 0.00 0.01 | -0.62 -0.65", "O4 | -0.71 -2.07 -1.89 | 0.00 0.44 -0.35 | 0.00 0.91 | -0.63 -0.64", "O5 | -2.81 2.31 0.67 | 0.80 -0.59 -0.46 | 0.00 0.00 | -1.32 -1.33", "O6 | -2.78 -0.12 2.00 | 0.18 -0.24 -0.15 | 0.00 0.00 | -1.27 -1.29", "O7 | -0.68 1.57 2.62 | 0.28 -0.28 -0.11 | 0.00 0.00 | -1.27 -1.31", "Ge2 | 2.91 -1.56 -2.68 | -0.01 0.06 0.02 | 0.00 0.00 | 2.52 2.52", "Ge3 | 4.75 -0.99 -0.84 | 0.03 -0.01 0.01 | 0.00 0.00 | 2.58 2.58", "O8 | -3.24 2.56 3.42 | -0.09 0.05 0.15 | 0.00 0.00 | -1.32 -1.30", "Ge4 | -5.03 2.95 2.99 | 0.04 -0.09 0.12 | 0.00 0.00 | 2.57 2.59", "Ge5 | -2.38 3.29 4.95 | -0.07 -0.01 -0.02 | 0.00 0.00 | 2.57 2.59"]}, "curves_in_HSE06": {"columns": "x | Q in u½Å | the cell's energy in eV above its own minimum, of v_Ge(0) | of v_Ge(-1). Brackets mark a point that the curve leaves out, as one charge's electrons are changing their state there or before it, and a dash one that wasn't obtained.", "points": ["-0.18 | -3.39 | 2.656 | (5.099)", "-0.14 | -2.66 | 1.445 | (3.906)", "-0.10 | -1.88 | 0.628 | (3.103)", "-0.07 | -1.27 | 0.259 | (2.743)", "0.00 | 0.00 | 0.000 | (2.492)", "0.10 | 1.84 | 0.339 | (2.822)", "0.20 | 3.68 | 1.049 | (3.215)", "0.30 | 5.51 | 1.845 | 3.101", "0.40 | 7.35 | 2.578 | 3.038", "0.50 | 9.19 | 3.170 | 2.930", "0.60 | 11.03 | 3.583 | 2.663", "0.70 | 12.87 | 3.801 | 2.160", "0.80 | 14.70 | 3.745 | 1.395", "0.90 | 16.54 | 3.528 | 0.509", "1.00 | 18.38 | 3.552 | 0.000", "1.06 | 19.45 | (4.075) | 0.330", "1.08 | 19.79 | (4.403) | 0.618", "1.11 | 20.37 | – | 1.443", "1.14 | 20.90 | – | 2.661"]}, "host_crystal": {"primitive_cell_Å": ["4.9873 0.0000 0.0000", "-2.4936 4.3191 0.0000", "0.0000 0.0000 5.6746"], "supercell_matrix": [[0, 1, -2], [2, -1, 0], [-3, -2, 0]], "nearest_image_Å": 12.4, "means_over_directions_in_r²SCAN": {"optical_permittivity": 2.95, "static_permittivity": 5.92, "mean_longitudinal_optical_phonon_meV": 88}, "masses_of_one_band_and_valley_in_HSE06": {"electron": {"density_of_states": 0.41, "harmonic_mean": 0.41}, "hole": {"density_of_states": 10.0, "harmonic_mean": 4.3}}}, "notes_on_the_results": {"notes_with_values_in_HSE06_unless_they_name_another_method": ["This v_Ge(0) lies 0.23 eV above the lowest that was found at that charge, and so is metastable. The level between the two charges' lowest states is at 3.74 eV from the valence band's edge.", "At the other charge's structure v_Ge(0) has a lower electronic state than the one whose values are given: by 1.45 eV in HSE06 (net spin 2 μB), 2.39 eV in DD-r²SCAN (net spin 2 μB), 2.08 eV in HISS (net spin 2 μB) and 0.86 eV in r²SCAN (net spin 2 μB).", "In v_Ge(0) an atom has taken another's site.", "v_Ge(-1) is never the lowest charge (a negative U), by at least 0.18 eV: 0 and -2 are equal at 3.56 eV from the valence band's edge.", "In HSE06, DD-r²SCAN, HISS and r²SCAN a curve has a hump between the minima, so the straight line is a poor path, and its barriers, phonon energies and cross-sections may be far off.", "In DD-r²SCAN and HISS the carrier changes its orbital on the defect between the minima. The curves keep to one orbital, so barriers beyond that change are less sure."]}, "run_times": ["HSE06 relaxation and search for lower electronic states in our DFT code, 4 runs (125 atoms): 17 to 37 s each on one H100.", "HSE06 in our DFT code: both charges' relaxations, the points of both curves, and the searches for lower electronic states (125 atoms): 271 s on one H100.", "HSE06 relaxation of the perfect supercell, and band edges in the primitive cell, in our DFT code (126 atoms): 12 s on one H100.", "DD-r²SCAN in our DFT code: both charges' relaxations, the points of both curves, and the searches for lower electronic states (125 atoms): 395 s on one H100.", "DD-r²SCAN relaxation of the perfect supercell, and band edges in the primitive cell, in our DFT code (126 atoms): 15 s on one H100.", "HISS in our DFT code: both charges' relaxations, the points of both curves, and the searches for lower electronic states (125 atoms): 329 s on one H100.", "HISS relaxation of the perfect supercell, and band edges in the primitive cell, in our DFT code (126 atoms): 29 s on one H100.", "r²SCAN in our DFT code: both charges' relaxations, the points of both curves, and the searches for lower electronic states (125 atoms): 1,240 s on 32 vCPUs (AMD EPYC 9755).", "r²SCAN relaxation of the perfect supercell, and band edges in the primitive cell, in our DFT code (126 atoms): 13 s on 32 vCPUs (AMD EPYC)."]}